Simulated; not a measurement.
{"formula": "Sr2Ag2ZrS5", "space_group": "C2/m", "property": "electronic permittivity and Born charges", "method": {"name": "HSE06 perturbation theory, with the ions held, on the structure from r²SCAN", "program": "dft", "known_error": "In our tests of HSE06 on 19 crystals without moments, the electronic permittivity was typically 2% from the measured one, and at worst 35% too low."}, "notes": ["The indices and the reflectance, at normal incidence, hold well below the gap and above the vibrations, and the polarisability is by Clausius and Mossotti's relation. A single permittivity is a mean over directions, and the single index and the reflectance follow from the mean electronic permittivity. The principal indices are listed lowest first, and the birefringence is their spread.", "Tensors have x along a and y in the plane of a and b, and a Born tensor is that of the atom at its site's listed position, with a row for each direction of the field. An element's sites are numbered in the structure's order.", "The structure's stability wasn't tested in HSE06.", "The remaining notes are on the crystal's structure and ground state.", "r²SCAN puts Cu's and Ag's filled d levels too high, so such a compound's gap is typically 0.6 to 1.1 eV too narrow, and can close."], "caution": "Some of these results are doubtful; see the notes after them.", "values": {"electronic_permittivity": 6.56, "refractive_index": 2.56, "principal_refractive_indices": [2.418, 2.575, 2.682], "birefringence": 0.264, "reflectance_below_the_gap": 0.192, "electronic_polarisability_Å3_per_formula_unit": 35.0, "electronic_permittivity_tensor": [[5.85, 0, 0.05], [0, 6.63, 0], [0.05, 0, 7.19]], "born_charges_e": [{"site": "Ag", "mean": 1.17, "tensor": [[1.05, 0, -0.02], [0, 1.05, 0], [-0.14, 0, 1.43]]}, {"site": "Sr", "mean": 2.61, "tensor": [[2.88, 0, 0.02], [0, 2.49, 0], [0.08, 0, 2.45]]}, {"site": "Zr", "mean": 5.69, "tensor": [[3.55, 0, 0.6], [0, 6.95, 0], [1.38, 0, 6.59]]}, {"site": "S1", "mean": -2.26, "tensor": [[-2.3, 0, -0.12], [0, -1.96, 0], [-0.16, 0, -2.53]]}, {"site": "S2", "mean": -2.69, "tensor": [[-2.03, 0, -0.67], [0, -2.02, 0], [-1.01, 0, -4.03]]}, {"site": "S3", "mean": -2.81, "tensor": [[-2.53, 0, 0.42], [0, -4.01, 0], [0.46, 0, -1.88]]}]}, "structure": {"cell": {"a": 13.024, "b": 3.895, "c": 10.285, "beta": 120.18}, "sites": [["Ag", "4i", 0.3496, 0, 0.5842], ["Sr", "4i", 0.1546, 0, 0.7418], ["Zr", "2a", 0, 0, 0], ["S", "2d", 0, 0.5, 0.5], ["S", "4i", 0.1716, 0, 0.2697], ["S", "4i", 0.3933, 0, 0.0571]], "relaxed_in": "r²SCAN", "starting_structure": "a calculated one, made by putting other elements into a structure from the Materials Project or the Crystallography Open Database and relaxing it with the learned potential PET-OMat"}, "ground_state": {"method": "r²SCAN", "program": "dft", "energy_above_hull_meV_per_atom": 13, "magnetic_order": "none"}, "notes_on_the_results": {"notes": ["Those differ slightly, which adds to the error of any difference between the runs, and can by itself fail a check.", "The field's k-mesh was a little too coarse. So HSE06's response is corrected by two thirds of the change that r²SCAN shows from that mesh to a converged one, since HSE06's electronic permittivity changed by about that share in our tests. Uncorrected, the mean electronic permittivity is 6.38.", "Where the gap without exact exchange is narrow or closed, as it is here, HSE06's electronic permittivity can be far off."]}, "run_times": {"this_property": ["HSE06 single point (10 atoms, 36 k-points): 18 s on 16 vCPUs (AMD EPYC).", "HSE06 DFPT permittivity and Born charges with their ground state (10 atoms, 36 k-points): 12 min on 16 vCPUs (AMD EPYC).", "r²SCAN DFPT permittivity and Born charges with their ground state (10 atoms, 36 k-points): 49 s on 16 vCPUs (AMD EPYC).", "r²SCAN DFPT permittivity and Born charges with their ground state (10 atoms, 108 k-points, further k-points of its own for the field's response): 63 s on 16 vCPUs (AMD EPYC).", "Together these used 3.9 vCPU-hours."]}}